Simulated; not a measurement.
{"formula": "CsZnTiOF5", "space_group": "Imma", "property": "band gap", "method": {"name": "HSE06, without phonons or spin–orbit coupling, but for the values that name the coupling", "program": "dft"}, "notes": ["Coordinates of k are in the reciprocal axes of the conventional cell."], "values": {"band_gap_eV": 4.93, "gap_type": "direct", "valence_top_at": "zone-boundary point k = (0, 0, 1)", "conduction_bottom_at": "zone-boundary point k = (0, 0, 1)", "least_direct_gap_eV": 4.93, "band_gap_with_spin_orbit_eV": 4.92}, "structure": {"cell": {"a": 7.232, "b": 7.329, "c": 10.487}, "sites": [["Cs", "4e", 0, 0.25, 0.6168], ["Zn", "4a", 0, 0, 0], ["Ti", "4c", 0.25, 0.25, 0.25], ["O", "4e", 0, 0.25, 0.29], ["F", "4e", 0, 0.25, 0.929], ["F", "16j", 0.2099, 0.0625, 0.1234]], "relaxed_in": "r²SCAN", "starting_structure": "a calculated one from the Materials Project"}, "ground_state": {"method": "r²SCAN", "program": "dft", "energy_above_hull_meV_per_atom": 22, "band_gap_eV": 3.65, "magnetic_order": "none"}, "notes_on_the_results": {"notes": ["The gap with spin–orbit coupling is HSE06's, less the 0.01 eV that the coupling takes from the gap in r²SCAN on this structure."], "on_the_method": {"known_error": "In our tests on 35 oxides of early transition metals to which it gave over 4 eV, HSE06's gap was always wider than the measured one, mostly an edge of absorption, by 1.0 eV on average."}}, "run_times": {"this_property": ["HSE06 single point with band energies (18 atoms, 3×3×3 k-mesh, bands at 9 k-points): 23 s on 16 vCPUs (AMD EPYC).", "r²SCAN+SOC single point with band energies (18 atoms, 48 k-points, with a search for the band edges over many further k-points): 20 s on 16 vCPUs (Intel Xeon).", "Together these used 11 vCPU-minutes.", "Of these, the runs added for a study of the band edges with spin–orbit coupling (methods run: r²SCAN+SOC) used 5.3 vCPU-minutes.", "A calculation may also rest on runs that weren't added for it."]}}